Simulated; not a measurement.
{"formula": "CaCeGeO5", "space_group": "C2/c", "property": "effective masses", "method": {"name": "r²SCAN without spin–orbit coupling or phonons, as the bare bands' conductivity masses, averaged over each edge's carriers at 300 K", "program": "The DFT code and BoltzTraP2 26.3.1"}, "notes": ["A carrier's mass is the harmonic mean over directions.", "The distance to the next band is the least at one k-point, among the states within 0.1 eV of the edge.", "Values are capped at 50 mₑ. A heavier mass is only rough, and the interpolation's noise can make it far too light.", "Coordinates of k are in the reciprocal axes of the conventional cell.", "The remaining notes are on the crystal's structure and ground state.", "The gap in r²SCAN is typically 20 to 30% too narrow, by our tests."], "caution": "Some of these results are doubtful; see the notes after them.", "values": {"electron_mass_mₑ": "over 50", "electron_masses_by_direction_mₑ": {"along c": "over 50", "along b": "over 50", "normal to the bc plane": "over 50"}, "electron_density_of_states_mass_mₑ": "over 50", "conduction_bottom_at": "zone-boundary point k = (0.5, 0.5, 0)", "distance_to_the_next_conduction_band_eV": 0.0, "hole_mass_mₑ": 2.5, "hole_masses_by_direction_mₑ": {"at 4° from c": 0.95, "along b": 13, "at 4° from the normal to the bc plane": 19}, "hole_density_of_states_mass_mₑ": 4.7, "effective_density_of_valence_states_at_300_K_per_cm3": 2.5e+20, "valence_top_at": "Γ", "distance_to_the_next_valence_band_eV": 0.13}, "structure": {"cell": {"a": 6.909, "b": 9.438, "c": 7.694, "beta": 110.45}, "sites": [["Ca", "4e", 0, 0.3422, 0.25], ["Ce", "4a", 0, 0, 0], ["Ge", "4e", 0, 0.6785, 0.25], ["O", "4e", 0, 0.0999, 0.25], ["O", "8f", 0.1324, 0.2104, 0.6453], ["O", "8f", 0.1595, 0.4391, 0.9165]], "relaxed_in": "r²SCAN", "starting_structure": "a calculated one from the Alexandria database"}, "ground_state": {"method": "r²SCAN", "program": "dft", "energy_above_hull_meV_per_atom": 103, "magnetic_order": "none"}, "notes_on_the_results": {"notes": ["The conduction band comes within 0.02 eV of its bottom at Γ too.", "Electrons, whose edge lies at the zone-boundary point k = (0.5, 0.5, 0): 200 mₑ along c, 2500 along b and 2800 normal to the bc plane, with a harmonic mean of 520. Their band comes within 0.02 eV of that edge at Γ, where the gap counts as direct. Their density-of-states mass, with all bands and valleys, is 54 mₑ. At the edge's own wavevector, the next band lies 0.02 eV higher. Among the states within 0.1 eV of the edge, that vertical distance falls to zero.", "The conduction band may be cerium's 4f, which r²SCAN misplaces."], "on_the_method": {"known_error": "We have no test on bands as narrow as its electrons', whose masses depend strongly on the functional, and whose real carriers often hop as small polarons."}}, "run_times": {"this_property": ["r²SCAN single point with band energies, 5 runs (16 atoms, 45 k-points): from 6 s (bands at 72 k-points) to 28 s (bands at 285 k-points) on 16 vCPUs, summing to 65 s.", "r²SCAN single point with band energies (16 atoms, 45 k-points, bands at 1 k-point): 12 s on 4 vCPUs (Intel Xeon).", "BoltzTraP2, band interpolation and Boltzmann transport (16 atoms, 15 bands, 594 irreducible k-points): 10 s on 4 vCPUs (AMD EPYC).", "Together these used 19 vCPU-minutes."]}}